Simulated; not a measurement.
{"formula": "Li2GdHoF8", "space_group": "I-4", "property": "band gap", "method": {"name": "HSE06, without phonons or spin–orbit coupling", "program": "our DFT code"}, "notes": ["The least direct gap is taken within one spin.", "HSE06's band edges were sought on its k-mesh, at points where the ground state's bands lie at or near their edges, and where its own levels pointed to a narrower gap. So a place that symmetry doesn't fix is usually taken from those bands, and is only rough.", "Real 4f levels can lie within the gap, and absorb light below it.", "HSE06 with spin–orbit coupling isn't set up here for magnets.", "Coordinates of k are in the reciprocal axes of the conventional cell.", "The remaining notes are on the crystal's structure and ground state.", "Ho is calculated as trivalent, with its 4f electrons held in the core, so their moment and levels are left out. Its PAW file is pslibrary's, regenerated with an added f projector that was set by agreement with VASP.", "r²SCAN can choose the wrong magnetic order, or give one to a crystal that really has none."], "caution": "The crystal's structure or ground state is in some doubt; see the notes after the results.", "structure": {"cell": {"a": 5.171, "c": 10.79}, "sites": [["Li", "2a", 0, 0, 0], ["Li", "2c", 0, 0.5, 0.25], ["Gd", "2b", 0, 0, 0.5], ["Ho", "2d", 0, 0.5, 0.75], ["F", "8g", 0.1576, 0.2803, 0.9173], ["F", "8g", 0.1672, 0.7802, 0.3286]], "relaxed_in": "r²SCAN", "starting_structure": "a calculated one from the Alexandria database"}, "values": {"band_gap_eV": 10.1, "gap_type": "indirect, but nearly direct", "valence_top_at": "near k = (0.25, 0.25, 1)", "conduction_bottom_at": "Γ", "least_direct_gap_eV": 10.13, "least_direct_gap_at": "Γ", "band_gap_with_spin_orbit_eV": null}, "ground_state": {"method": "r²SCAN", "program": "our DFT code", "energy_above_hull_meV_per_atom": 2, "band_gap_eV": 6.57, "magnetic_order_without_the_4f_moments_of_Ho": "ferromagnetic", "kind_of_order_is_decided_in_this_method": false}, "notes_on_the_results": {"notes": ["Both edges belong to the majority spin.", "The remaining notes are on the crystal's structure and ground state.", "The magnetic order is undecided, since the lowest states are too close to rank with confidence."], "on_the_method": {"known_error": "In our tests on 19 halides to which it gave over 6 eV, HSE06 was 2 eV narrower than the measured gap on average."}}, "run_times": {"this_property": ["Our DFT code, HSE06 single point with band energies (12 atoms, 32 k-points, bands at 4 k-points, spin-polarised): 44 s on 16 vCPUs (AMD EPYC)."]}}